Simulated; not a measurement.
{"formula": "Y2Cu2Ga", "space_group": "Immm", "property": "magnetic ground state among collinear orders", "method": {"name": "r²SCAN", "program": "dft", "known_error": "On metals with no moment on V to Ni or in an f shell in our tests, it told rightly whether a magnet has a net moment or is an antiferromagnet in 4 of 7, gave moments to 7 of 18 that have no magnetic order, and made weak magnets' moments several times too large. Its competing phases and elements may have used any of our builds. Put on one zero, their energies agreed within 0.13 meV per atom in nine of ten, but about one magnetic run in fifty ended in another state."}, "notes": ["The moments are spins alone, and a site's is that within a sphere whose radius is about 0.4 of its atom's shortest bond.", "The polarisation is averaged over about 0.1 eV."], "caution": "Some of these results are doubtful; see the notes after them.", "structure": {"cell": {"a": 4.186, "b": 5.429, "c": 8.605}, "sites": [["Y", "4i", 0, 0, 0.3001], ["Cu", "4g", 0, 0.2675, 0], ["Ga", "2b", 0, 0.5, 0.5]], "relaxed_in": "r²SCAN", "starting_structure": "a calculated one from the Alexandria database"}, "values": {"magnetic_order": "ferromagnetic", "kind_of_order_is_decided_in_this_method": false, "net_moment_μB_per_formula_unit": 0.63, "magnetisation_T": 0.076, "site_moments_μB": {"Y": 0.12}, "spin_polarisation_at_fermi_level_percent": 10, "list_of_orders": [{"order": "parallel spins", "energy_meV_per_magnetic_atom": 0}, {"order": "no moments", "energy_meV_per_magnetic_atom": 6.4}]}, "ground_state": {"method": "r²SCAN", "program": "dft", "energy_above_hull_meV_per_atom": 38}, "notes_on_the_results": {"notes": ["By their coarse meshes of k-points, the list's energies can be several meV off.", "The magnetic order is undecided, since a rougher run with opposed spins, which are slight within the atomic spheres, ended near or below parallel spins and wasn't followed up. The values are for the lowest of the other states. DFT often gives a metal weak moments that the real one lacks, so this one's may not be real.", "No state is clearly lower than this one, of those found from seven collinear starts. The list's distances and energies, per Y, are from rougher runs with fewer k-points, on the structure relaxed from parallel spins. With the two compared states relaxed and with the full k-points, the best other state lies 6.1 meV per Y higher. One rougher run, whose opposed spins are slight within the atomic spheres, ended 3.9 meV per Y above parallel spins, and isn't counted among the other states. So parallel spins may lead by less or not at all."]}}